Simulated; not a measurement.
{"subject": "Si₃Ge with As on 2.08% of the Si sites (7.5×10²⁰ cm⁻³)", "series": ["Dopants on 2.08% of the Si sites of Si₃Ge (7.5×10²⁰ cm⁻³)", "As on Si in Si₃Ge"], "host": {"name": "Si₃Ge", "space_group": "P-4m2", "conventional_vectors_ang": {"a": [0.0, -3.886, 0.0], "b": [3.886, 0.0, 0.0], "c": [0.0, 0.0, 5.493]}, "about": "Its lattice was relaxed beforehand in our DFT code, with r²SCAN. It's an ordered model of an alloy whose real crystals are usually disordered.", "conduction_edge_at": "M", "valence_edge_at": "Γ"}, "cell": {"about": "One neutral dopant in a periodic cell with the undoped lattice, so the dopants form an ordered array, all of them substitutional, with no pairs, clusters or compensating defects. It doesn't show whether so much can be dissolved, or how much of it would be active in a real sample. In particular, one neutral dopant can't form a negative DX centre by taking another's electron.", "formula": "Ge16Si47As", "nearest_dopants_apart_ang": 11.0, "vectors_ang": [[0.0, 0.0, -10.985], [7.771, 7.771, 5.493], [7.771, -7.771, -5.493]]}, "structure": {"method": "r²SCAN in VASP 6.6.1 (our patched build), on a k-mesh of 3×3×3, through Γ, with our own optimiser. PBEsol first relaxed 12 starts with no symmetry in a cell of 64 atoms: the dopant on each of the 2 distinct sites, and on the best one or two, with its neighbours moved out or in, with a bond broken in either of two ways, and shaken. r²SCAN then relaxed the lowest few there, each with the symmetry that it nearly had, and the best once more with no symmetry and a bond stretched. A form with less symmetry is taken only if it's lower by about 0.03 eV. In r²SCAN, a dopant whose valence differs from the replaced atom's began with a moment, and unless one is given lost it, or was lower without it. A hybrid's own relaxation, which wasn't run, might trap a carrier that this leaves free.", "site": "Si 2g, beside 2 Si and 2 Ge", "point_group": "mm2", "keeps_the_site's_symmetry": true, "dopant's_move_ang": 0.0, "bonds_ang": ["Si 2.427", "Si 2.427", "Ge 2.487", "Ge 2.487"], "the_replaced_atom's_bonds_ang": ["Si 2.362", "Si 2.362", "Ge 2.396", "Ge 2.396"], "atoms_near_the_dopant_ang": ["As 0.000 0.000 0.000", "Si 1.996 0.000 1.382", "Si -1.996 0.000 1.382", "Ge 0.000 -2.019 -1.453", "Ge 0.000 2.019 -1.453", "Si 1.938 -1.958 2.691", "Si -1.938 -1.958 2.691", "Si -1.938 1.958 2.691", "Si 1.938 1.958 2.691", "Si 3.897 0.000 -0.010", "Si -3.896 0.000 -0.010", "Si 0.000 3.904 0.022", "Si 0.000 -3.904 0.022", "Si 1.966 -1.938 -2.816", "Si -1.965 -1.938 -2.816", "Si -1.965 1.937 -2.816", "Si 1.965 1.937 -2.816"], "other_forms": [{"energy_over_it_eV": 0.04, "site": "Si 1c, beside 4 Si", "point_group": "-42m", "keeps_the_site's_symmetry": true, "dopant's_move_ang": 0.0, "bonds_ang": ["Si 2.432", "Si 2.432", "Si 2.432", "Si 2.432"]}], "notes": ["Another site or form lies close, and the other methods might prefer it."]}, "lattice_strain": {"method": "r²SCAN in VASP 6.6.1 (our patched build): the doped cell's stress, less the undoped cell's and corrected for the plane waves' cutoff and the forces left on its atoms, over the host's stiffness. This is the strain that would free the cell, to first order, averaged over the dopant's orientations. It includes the free carriers' own effect. The bands below are at the undoped lattice, and the gap's further change is the undoped host's under this strain, in r²SCAN.", "known_error": "Against measured lattices, for 17 dopants in Si, Ge, diamond, GaAs, GaSb and two oxides, the median error in the strain over the dopants' density was 0.25 Å³, or 9%, with every sign right, which passed our check. In those oxides, Nb's in SrTiO₃ was 1% too large, and Sn's in In₂O₃ 37% too small. It has no layered host. ", "mean_linear_strain_percent": 0.019, "by_axis_percent": {"across c": -0.018, "along c": 0.093}, "linear_strain_over_the_dopants'_density_ang3": 0.25, "gap's_further_change_eV": -0.005}, "bands": {"method": "Each method is a self-consistent run in VASP 6.6.1 (our patched build) on the structure above, with a Gaussian smearing of 0.08 eV and no spin–orbit coupling. Our own script unfolds its orbitals by projecting them on the host's Bloch states. A doped cell's band edge is where most of the weight of the host's edge state has gone, so the dopant's own states may lie in the gap beyond it. Where the dopant splits degenerate states, an edge or valley is the mean of those that fold onto one k-point of the cell. Changes are from the same cell with no dopant, and an edge's own shift is against the mean potential at the cores of the host's atoms beyond the dopant's neighbours. A share on an atom is that of the weight within all the atoms' spheres. Carriers count as free where over half of their orbital (or 35%, if that gives a whole number of them) lies on the host's few states nearest the edge, or nearly all on its nearest dozen, and the edge itself holds some. Two filled orbitals that share one such state evenly count as one. The plane waves reach 330 eV, with the PAW files As_GW, Ge_GW and Si_GW. The undoped host's Fermi surface for that many carriers comes from fine k-meshes of its primitive cell, in the same method, at 0 K, and gives the rigid bands' values. The unfolded band's shift and slope at 2 pairs of k-points then give the values with the dopant, and those with the same carriers in a uniform background in its place. Those points lie away from the array's Bragg planes, on HSE06's surface for the nearest of 0.5, 1, 2 or 3 carriers in the cell. An ordered array also slows an orbital just by mixing in the host's states that it folds nearby, as a random alloy wouldn't. So the slope is divided by that which the same mixture of up to 14 of the nearest would have in the rigid bands. The Fermi level and the edges keep the array's repulsion between those states, except among nearly level ones, whose mean is taken. The optical mass is ne²/ε₀ωp², with ωp unscreened, so a measured plasma edge lies lower by about √ε∞. It has no enhancement by phonons. None of these functionals has the carriers' dynamical screening, which narrows a real doped crystal's gap, and only the hybrid has part of their exchange. The array folds host states near the conduction edge onto each other, and the dopant's self-consistent potential mixes them. The scattering potential is the root-mean-square matrix element between those that first become nearly level, about 0.21 eV from the edge and 0.57 Å⁻¹ apart, times the cell's volume. Where a second band is nearly level at the same wavevector, the mean includes the element with it too, which may be zero by symmetry. In the Born approximation the rate of scattering between them goes as its square. It isn't a mobility, and says nothing of scattering between other states. It's left out where the dopant mixes them strongly with further levels.", "known_error": "The masses missed our check against measured plasma energies: for 10 pairs of host and dopant, HSE06's median error was 32%, and the meta-GGAs' 19 to 34%. In HSE06, Mo in In₂O₃ got no mass, and counts as a miss. P in Ge was within 1%, Sn in In₂O₃ about 10% too light, C in GaAs 45% too heavy, and Nb in SrTiO₃ 65% too light. Two labs' masses for Al in ZnO themselves differ by a factor of 1.8. The rise of the absorption edge, or of the Fermi level over the valence edge, missed our check: for 10 donors in oxides and GaN, HSE06's was always above the measured one, by a median of 0.24 eV, or 82%, and the meta-GGAs' by 0.23 to 0.29 eV. It had the right order in 39 of the 41 pairs of one lab's samples that differ by over 0.05 eV. The gap's narrowing by carriers missed our check: for Si in β-Ga₂O₃ and Zn in GaAs, HSE06 gave only about 12% of that inferred from measurements, and the meta-GGAs about 5%. In our tests on F in ZnO and Al in Si, a cutoff of 620 eV with finer grids moved the meta-GGAs' change of gap, Fermi level and mass by at most 1%. For Al in 54 atoms of Si, a finer k-mesh moved HSE06's by 3%, 1% and under 1%. The array's shape matters. For 147 dopants in two shapes of cell, scaled to one concentration, r²SCAN's change of gap differed by a median of 0.012 eV (28% of it), and for one in ten by over 0.04 eV, or more than its own size. Between two shapes of cell, for 120 donors and acceptors in r²SCAN, the dopant's effect on the Fermi level differed by a median of 0.006 eV (2% of its depth), and for one in ten by over 0.04 eV (9%). Its effect on the mass differed by under 4% of the mass for nine in ten. ", "HSE06, a screened hybrid": {"k_mesh": "2×2×2, shifted off Γ", "spin": "It was run without spin.", "outcome": "Each dopant gives 1 free electron to the host's conduction band, or 7.5×10²⁰ cm⁻³.", "undoped_gap_eV": 0.908, "gap_change_eV": -0.015, "conduction_edge": {"shift_eV": -0.065, "weight_kept_percent": 99, "on_the_dopant_percent": 1.9}, "valence_edge": {"shift_eV": -0.05, "weight_kept_percent": 99, "on_the_dopant_percent": 1.6}, "next_valleys": [{"band": "conduction", "at": "0.33 of the way from Γ to Z", "from_the_edge_when_undoped_eV": 0.179, "change_eV": -0.024}], "free_electrons": {"with_the_dopant": {"fermi_level_above_the_conduction_edge_eV": 0.372, "fermi_level_above_the_valence_edge_eV": 1.265, "optical_mass_in_electron_masses": 0.434, "unscreened_plasma_energy_eV": 1.55}, "undoped_in_a_uniform_background": {"gap_change_eV": -0.038, "fermi_level_above_the_conduction_edge_eV": 0.409, "optical_mass_in_electron_masses": 0.426, "unscreened_plasma_energy_eV": 1.56}, "undoped_with_rigid_bands": {"fermi_level_above_the_conduction_edge_eV": 0.404, "optical_mass_in_electron_masses": 0.431, "optical_mass_by_axis": {"across c": 0.441, "along c": 0.413}, "unscreened_plasma_energy_eV": 1.55, "states_at_the_fermi_level_per_eV_cm3": 4.1e+21}}, "band_at_the_fermi_surface": {"slope_over_the_undoped_band's": 0.99, "at_each_pair_of_k_points": [1.0, 0.99], "with_only_the_seven_nearest_put_down_to_the_array": 0.99, "with_the_array's_own_slowing": 0.96, "weight_kept_percent": 92, "on_the_dopant_percent": 5.0, "mostly_in_its_shell": "s", "on_the_replaced_atom_when_undoped_percent": 1.5}, "scattering_potential_for_electrons_eV_ang3": 18.0}, "r²SCAN, a meta-GGA": {"k_mesh": "6×6×6, shifted off Γ", "spin": "It was run without spin.", "outcome": "Each dopant gives 1 free electron to the host's conduction band, or 7.5×10²⁰ cm⁻³.", "undoped_gap_eV": 0.553, "gap_change_eV": 0.015, "conduction_edge": {"shift_eV": -0.038, "weight_kept_percent": 99, "on_the_dopant_percent": 1.9}, "valence_edge": {"shift_eV": -0.053, "weight_kept_percent": 99, "on_the_dopant_percent": 1.6}, "next_valleys": [{"band": "conduction", "at": "0.33 of the way from Γ to Z", "from_the_edge_when_undoped_eV": 0.189, "change_eV": -0.024}], "free_electrons": {"with_the_dopant": {"fermi_level_above_the_conduction_edge_eV": 0.368, "fermi_level_above_the_valence_edge_eV": 0.935, "optical_mass_in_electron_masses": 0.451, "unscreened_plasma_energy_eV": 1.52}, "undoped_in_a_uniform_background": {"gap_change_eV": -0.001, "fermi_level_above_the_conduction_edge_eV": 0.397, "optical_mass_in_electron_masses": 0.442, "unscreened_plasma_energy_eV": 1.53}, "undoped_with_rigid_bands": {"fermi_level_above_the_conduction_edge_eV": 0.403, "optical_mass_in_electron_masses": 0.442, "optical_mass_by_axis": {"across c": 0.451, "along c": 0.425}, "unscreened_plasma_energy_eV": 1.53, "states_at_the_fermi_level_per_eV_cm3": 4.2e+21}, "rigid_bands'_change_with_spin_orbit_coupling": {"fermi_level's_depth_eV": 0.0, "optical_mass_percent": 0}}, "band_at_the_fermi_surface": {"slope_over_the_undoped_band's": 0.98, "at_each_pair_of_k_points": [0.98, 0.98], "with_only_the_seven_nearest_put_down_to_the_array": 0.97, "with_the_array's_own_slowing": 0.94, "weight_kept_percent": 91, "on_the_dopant_percent": 5.0, "mostly_in_its_shell": "s", "on_the_replaced_atom_when_undoped_percent": 1.5}, "scattering_potential_for_electrons_eV_ang3": 17.0}, "TASK, a meta-GGA made for band gaps": {"k_mesh": "6×6×6, shifted off Γ", "spin": "It was run without spin.", "outcome": "Each dopant gives 1 free electron to the host's conduction band, or 7.5×10²⁰ cm⁻³.", "undoped_gap_eV": 0.757, "gap_change_eV": -0.002, "conduction_edge": {"shift_eV": -0.06, "weight_kept_percent": 99, "on_the_dopant_percent": 2.0}, "valence_edge": {"shift_eV": -0.058, "weight_kept_percent": 99, "on_the_dopant_percent": 1.6}, "next_valleys": [{"band": "conduction", "at": "0.33 of the way from Γ to Z", "from_the_edge_when_undoped_eV": 0.254, "change_eV": -0.017}], "free_electrons": {"with_the_dopant": {"fermi_level_above_the_conduction_edge_eV": 0.427, "fermi_level_above_the_valence_edge_eV": 1.182, "optical_mass_in_electron_masses": 0.442, "unscreened_plasma_energy_eV": 1.53}, "undoped_in_a_uniform_background": {"gap_change_eV": -0.025, "fermi_level_above_the_conduction_edge_eV": 0.466, "optical_mass_in_electron_masses": 0.43, "unscreened_plasma_energy_eV": 1.55}, "undoped_with_rigid_bands": {"fermi_level_above_the_conduction_edge_eV": 0.456, "optical_mass_in_electron_masses": 0.431, "optical_mass_by_axis": {"across c": 0.447, "along c": 0.403}, "unscreened_plasma_energy_eV": 1.55, "states_at_the_fermi_level_per_eV_cm3": 4e+21}}, "band_at_the_fermi_surface": {"slope_over_the_undoped_band's": 0.98, "at_each_pair_of_k_points": [0.98, 0.98], "with_only_the_seven_nearest_put_down_to_the_array": 0.97, "with_the_array's_own_slowing": 0.93, "weight_kept_percent": 90, "on_the_dopant_percent": 5.4, "mostly_in_its_shell": "s", "on_the_replaced_atom_when_undoped_percent": 1.5}, "scattering_potential_for_electrons_eV_ang3": 19.0}, "LAK, a meta-GGA made for gaps and bonding": {"k_mesh": "6×6×6, shifted off Γ", "spin": "It was run without spin.", "outcome": "Each dopant gives 1 free electron to the host's conduction band, or 7.5×10²⁰ cm⁻³.", "undoped_gap_eV": 0.929, "gap_change_eV": 0.011, "conduction_edge": {"shift_eV": -0.042, "weight_kept_percent": 99, "on_the_dopant_percent": 2.2}, "valence_edge": {"shift_eV": -0.053, "weight_kept_percent": 99, "on_the_dopant_percent": 1.5}, "next_valleys": [{"band": "conduction", "at": "0.33 of the way from Γ to Z", "from_the_edge_when_undoped_eV": 0.156, "change_eV": -0.026}], "free_electrons": {"with_the_dopant": {"fermi_level_above_the_conduction_edge_eV": 0.328, "fermi_level_above_the_valence_edge_eV": 1.268, "optical_mass_in_electron_masses": 0.464, "unscreened_plasma_energy_eV": 1.5}, "undoped_in_a_uniform_background": {"gap_change_eV": 0.003, "fermi_level_above_the_conduction_edge_eV": 0.359, "optical_mass_in_electron_masses": 0.454, "unscreened_plasma_energy_eV": 1.51}, "undoped_with_rigid_bands": {"fermi_level_above_the_conduction_edge_eV": 0.365, "optical_mass_in_electron_masses": 0.454, "optical_mass_by_axis": {"across c": 0.462, "along c": 0.437}, "unscreened_plasma_energy_eV": 1.51, "states_at_the_fermi_level_per_eV_cm3": 4.4e+21}}, "band_at_the_fermi_surface": {"slope_over_the_undoped_band's": 0.98, "at_each_pair_of_k_points": [0.98, 0.98], "with_only_the_seven_nearest_put_down_to_the_array": 0.97, "with_the_array's_own_slowing": 0.94, "weight_kept_percent": 90, "on_the_dopant_percent": 5.4, "mostly_in_its_shell": "s", "on_the_replaced_atom_when_undoped_percent": 1.5}, "scattering_potential_for_electrons_eV_ang3": 17.0}, "agreement": "The methods agree on the number of free carriers. At the undoped lattice the gap narrows in HSE06, and widens in r²SCAN and LAK, and changes by no more than 0.01 eV in TASK. Against the rigid bands', the optical mass changes by no more than 8% in HSE06, r²SCAN, TASK and LAK."}, "run_times": ["PBEsol relaxation of a doped cell in VASP, 12 runs (64 atoms): 219 to 383 s each on 8 vCPUs (AMD EPYC, Intel Xeon).", "r²SCAN relaxation of a doped cell in VASP, 2 runs (64 atoms): 487 to 882 s each on 32 vCPUs (AMD EPYC, Intel Xeon).", "r²SCAN relaxation of a doped cell in VASP (64 atoms): 641 s on 16 vCPUs (AMD EPYC).", "r²SCAN bands of the doped cell in VASP (64 atoms): 1,183 s on 32 vCPUs (AMD EPYC).", "r²SCAN stress of the doped cell in VASP (64 atoms): 2,281 s on 32 vCPUs (AMD EPYC).", "r²SCAN stress of the undoped cell in VASP (64 atoms): 1,461 s on 32 vCPUs (AMD EPYC).", "r²SCAN bands of the undoped cell in VASP (64 atoms): 530 s on 32 vCPUs (Intel Xeon).", "r²SCAN bands of the undoped cell with carriers in a uniform background in VASP (64 atoms): 568 s on 32 vCPUs (AMD EPYC).", "TASK bands of the doped cell in VASP (64 atoms): 758 s on 32 vCPUs (Intel Xeon).", "TASK bands of the undoped cell in VASP (64 atoms): 717 s on 32 vCPUs (Intel Xeon).", "TASK bands of the undoped cell with carriers in a uniform background in VASP (64 atoms): 790 s on 32 vCPUs (Intel Xeon).", "LAK bands of the doped cell in VASP (64 atoms): 1,124 s on 32 vCPUs (AMD EPYC).", "LAK bands of the undoped cell in VASP (64 atoms): 839 s on 32 vCPUs (Intel Xeon).", "LAK bands of the undoped cell with carriers in a uniform background in VASP (64 atoms): 668 s on 32 vCPUs (Intel Xeon).", "HSE06 bands of the doped cell in VASP (64 atoms): 2,388 s on 32 vCPUs (AMD EPYC).", "HSE06 bands of the undoped cell in VASP (64 atoms): 1,950 s on 32 vCPUs (AMD EPYC).", "HSE06 bands of the undoped cell with carriers in a uniform background in VASP (64 atoms): 1,661 s on 32 vCPUs (Intel Xeon)."]}